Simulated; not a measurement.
{"formula": "Cs2Co3RhF12", "space_group": "C2/m", "property": "plasma frequency and Fermi velocity", "method": {"name": "r²SCAN+U (U = 2.3 eV on Co)", "program": "The DFT code and BoltzTraP2 26.3.1", "known_error": "In our tests on 28 metals, its plasma frequencies missed the measured ones by 13% in the median and were mostly too high, most of all in the magnets Fe and FeSn, at 1.7 and 2.6 times the measured."}, "notes": ["BoltzTraP2 interpolated the bands from 518 irreducible k-points. The sums over the Fermi surface are at 300 K, without spin–orbit coupling. The plasma frequency is Drude's, unscreened. All electrons are taken to have one mean free path λ, which isn't calculated. Correlations that make electrons heavier are left out.", "These figures depend on the U, and this method can leave a real Mott insulator metallic.", "These are the figures of the magnetic order that is given, and can change much with that order.", "The remaining notes are on the crystal's structure and ground state.", "r²SCAN+U can choose the wrong magnetic order, or give one to a crystal that really has none.", "With a U, an order of the d orbitals can distort a crystal far more than it really does."], "caution": "The crystal's structure or ground state is in some doubt; see the notes after the results.", "structure": {"cell": {"a": 12.696, "b": 7.328, "c": 7.405, "beta": 125.09}, "sites": [["Cs", "4i", 0.3789, 0, 0.64], ["Co", "2a", 0, 0, 0], ["Co", "4e", 0.25, 0.25, 0], ["Rh", "2c", 0, 0, 0.5], ["F", "4i", 0.0702, 0, 0.3222], ["F", "4i", 0.3165, 0, 0.0632], ["F", "8j", 0.1233, 0.1936, 0.0676], ["F", "8j", 0.125, 0.1969, 0.6719]], "relaxed_in": "r²SCAN+U (U = 2.3 eV on Co)", "starting_structure": "a calculated one from the Alexandria database"}, "values": {"plasma_frequency_eV": 0.71, "rms_fermi_velocity_1e5_m_per_s": 0.76, "resistivity_times_mean_free_path_1e-16_ohm_m2": 78.5, "lowest_plasma_frequency_eV": 0.32, "highest_plasma_frequency_eV": 0.96, "resistivity_times_mean_free_path_along_best_axis_1e-16_ohm_m2": 44.7, "resistivity_times_mean_free_path_along_worst_axis_1e-16_ohm_m2": 302, "spin_polarisation_of_current_percent": -6}, "ground_state": {"method": "r²SCAN+U", "program": "dft", "energy_above_hull_meV_per_atom": 7, "magnetic_order": "ferrimagnetic", "kind_of_order_is_decided_in_this_method": false}, "notes_on_the_results": {"notes": ["The plasma frequency is 0.96 eV along b, 0.70 at 12° from c and 0.32 at 12° from the normal to the bc plane, with a root mean square of 0.71.", "The resistivity times λ is 44.7 × 10⁻¹⁶ Ω m² along b, 80.0 at 8° from c and 302 at 8° from the normal to the bc plane, with a harmonic mean of 78.5.", "The mean plasma frequency is 0.49 eV for the majority spin and 0.52 eV for the minority spin, which add in squares. In these sums the two spins have 0.28 and 0.24 states per eV and atom, with root-mean-square velocities of 0.71 and 0.82 × 10⁵ m/s. With one relaxation time, the current's spin polarisation is 6%, in favour of the minority spin.", "The remaining notes are on the crystal's structure and ground state.", "The crystal's structure is within 0.1 Å of space group R-3m.", "The crystal's relaxation began in space group R-3m with 18 atoms in the primitive cell, and didn't keep that symmetry.", "The magnetic order is undecided, since the lowest states are too close to rank with confidence.", "The ground state's Fermi level lies about 0.2 eV below a gap of about 2.0 eV, with 1 hole between them for every 18 atoms.", "The crystal comes out as a metal with its U, which suits insulators: a U favours moments, and an order of charges or orbitals that would open a gap can be missed."]}, "run_times": {"this_property": ["r²SCAN+U single point with band energies, 6 runs (18 atoms, 384 k-points, spin-polarised): from 28 s (bands at 86 k-points) to 3.2 min (bands at 259 k-points) on 16 vCPUs, summing to 12 min.", "BoltzTraP2, band interpolation and Boltzmann transport, 3 runs (18 atoms, 9 bands): from 4 s (86 irreducible k-points) to 5 s (518 irreducible k-points) on 4 vCPUs (Intel Xeon), summing to 13 s.", "Together these used 3.1 vCPU-hours."]}}